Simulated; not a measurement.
{"formula": "Cr2RuC", "space_group": "R3m", "property": "magnetic ordering temperature, exchange couplings and magnons", "method": {"name": "r²SCAN linear response, with a classical Monte Carlo", "program": "The DFT code and UppASD 6.0.2"}, "notes": ["The spins are turned slightly, with all the electrons free to relax, and the energy is mapped on E = −Σ J e·e over pairs of unit vectors, so a positive J favours parallel spins.", "The model leaves out anisotropy, which can hold a collinear order against a small gain.", "The Curie–Weiss temperature is much rougher than an ordering temperature, and can have the wrong sign where couplings compete.", "A coupling's neighbours are the number of such pairs that an atom of its first site has, on average.", "An element's sites are numbered as they come in the structure.", "The remaining notes are on the crystal's structure and ground state.", "r²SCAN puts the magnetic metals Cr, Fe and Co too low in energy beside many of their compounds, so one that has been made can seem unstable, most of all where that element is among its competing phases.", "r²SCAN can give a metal moments that are too large, or that the real one lacks, and can choose the wrong order."], "caution": "Some of these results are doubtful; see the notes after them.", "structure": {"cell": {"a": 2.782, "c": 19.197}, "sites": [["Cr", "3a", 0, 0, 0], ["Cr", "3a", 0, 0, 0.2164], ["Ru", "3a", 0, 0, 0.4411], ["C", "3a", 0, 0, 0.6064]], "relaxed_in": "r²SCAN", "starting_structure": "a calculated one from the Alexandria database"}, "values": {"neel_temperature_K": null, "mean_field_temperature_K": null, "curie_weiss_temperature_K": -213, "model_keeps_the_order": false, "magnon_bandwidth_meV": null, "mean_spins_with_what_they_induce_μB": {"Cr1": 1.18, "Cr2": 0.6}, "chief_couplings": [{"pair": "Cr1–Cr2", "distance_Å": 2.76, "neighbours": 2, "spins": "parallel", "J_meV": 1.7}, {"pair": "Cr1–Cr2", "distance_Å": 2.76, "neighbours": 1, "spins": "opposed", "J_meV": 0.9}, {"pair": "Cr1–Cr2", "distance_Å": 3.92, "neighbours": 1, "spins": "opposed", "J_meV": -6.1}, {"pair": "Cr1–Cr2", "distance_Å": 3.92, "neighbours": 2, "spins": "opposed", "J_meV": -3.7}, {"pair": "Cr1–Cr2", "distance_Å": 4.15, "neighbours": 1, "spins": "opposed", "J_meV": -11.1}, {"pair": "Cr1–Cr1", "distance_Å": 2.78, "neighbours": 2, "spins": "parallel", "J_meV": -11.7}, {"pair": "Cr1–Cr1", "distance_Å": 2.78, "neighbours": 4, "spins": "opposed", "J_meV": -2.4}, {"pair": "Cr1–Cr1", "distance_Å": 4.82, "neighbours": 4, "spins": "opposed", "J_meV": -3.1}, {"pair": "Cr1–Cr1", "distance_Å": 4.82, "neighbours": 2, "spins": "parallel", "J_meV": -1.8}, {"pair": "Cr1–Cr1", "distance_Å": 5.56, "neighbours": 2, "spins": "parallel", "J_meV": 5.2}, {"pair": "Cr1–Cr1", "distance_Å": 5.56, "neighbours": 4, "spins": "parallel", "J_meV": 2.1}, {"pair": "Cr2–Cr2", "distance_Å": 2.78, "neighbours": 2, "spins": "parallel", "J_meV": -8.0}, {"pair": "Cr2–Cr2", "distance_Å": 2.78, "neighbours": 4, "spins": "opposed", "J_meV": -5.7}, {"pair": "Cr2–Cr2", "distance_Å": 4.82, "neighbours": 6, "spins": "67% opposed", "J_meV": -3.4}]}, "ground_state": {"method": "r²SCAN", "program": "dft", "energy_above_hull_meV_per_atom": 70, "magnetic_order": "antiferromagnetic", "kind_of_order_is_decided_in_this_method": null}, "notes_on_the_results": {"notes": ["The state that began with all its spins parallel has moments of quite other sizes and reversed spins on Cr2, and lies 22 meV per spin above this order in r²SCAN, which is far less than spins in those directions do in the model. So its spins don't follow the model, and none of these values can be relied on.", "In this calculation it is a metal.", "All of one atom's couplings add up to: Cr1 +40.8, Cr2 +35.4 meV. In such a sum each counts as positive where it favours this order. The model fades them out between 12 and 24 Å, and each sum is of the faded ones, though the chief couplings are given whole. Couplings that aren't listed change these sums markedly. Pairs that the crystal's symmetry relates have different couplings in this order, which no Heisenberg model on a rigid lattice would give. One cause may be that the order strains the cell, so that the pairs' lengths differ from those listed by up to 0.02 Å. The couplings are therefore averaged, and then add up to: Cr1 +73.3, Cr2 +51.5 meV. In the model, parallel spins lie 68 meV per spin above this order, with the structure held.", "In the model this order is stable against every small turn, so no spiral, canting or other order lies lower. That is for the averaged couplings. With those that were calculated, a small turn lowers this order's energy markedly, so a canted state or another order may lie lower.", "In a classical Monte Carlo (UppASD) it orders at 190 K, against 248 K in mean field. Moments this small change their size as they turn, which the model leaves out, so the temperatures may be wrong by a factor of two or more. Couplings that oppose this order cancel 47% of those that favour it. The Monte Carlo's figure is sensitive to errors in that share.", "Magnons, by UppASD's linear spin-wave theory without anisotropy: their band is 213 meV wide, and long waves travel at 62 km/s in the fastest direction. The long waves' speed in the slowest direction couldn't be settled. The higher magnons would be broadened by the electrons' spin flips. The model holds these small moments at a fixed size, so its magnons may be far off.", "Since the couplings that were calculated leave this order far from stable, neither its ordering temperatures nor its magnons count as values.", "The response is on a k-mesh of 1,050 points, with a smearing of 0.1 eV.", "A metal's distant couplings converge slowly. In our test on 142 metals of up to 16 atoms, by the force theorem, a k-mesh 1.5 times as fine, with the couplings faded out by 36 Å, changed the mean-field temperature by a median 1%. It changed those stiffnesses and magnon speeds that we would give as values by a median 3%, and one in ten by over 14%, and it reversed the order's stability against small turns in 9 of the metals.", "The remaining notes are on the crystal's structure and ground state.", "Whether the kind of order is decided isn't given, since it didn't pass our checks.", "In its magnetic order, a distortion strains the crystal by up to 0.2% and shifts atoms by up to 0.01 Å, which is averaged out in the structure that is given."]}, "run_times": {"this_property": ["r²SCAN single point (8 atoms, 168 k-points, spin-polarised, light settings): 11 s on 4 vCPUs (AMD EPYC).", "r²SCAN single point with exchange couplings (8 atoms, 1,050 k-points, spin-polarised): 46 min on 16 vCPUs (Intel Xeon).", "UppASD, classical Heisenberg Monte Carlo temperature scan with the model's ground state and spin waves (4 spins and 5,332 couplings per cell, supercells of some thousands of spins): 7.2 min on 4 vCPUs (AMD EPYC).", "Together these used 13 vCPU-hours."]}}